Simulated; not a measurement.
{"formula": "LaPd3", "space_group": "Pm-3m", "property": "relaxed structure and ground state", "method": {"name": "optB86b-vdW", "program": "VASP 6.6.1", "in_general": "The crystal is relaxed with density functional theory in VASP, a plane-wave PAW code, using optB86b-vdW, a nonlocal van der Waals functional, with spin. DFT starts from a learned potential's guess (PET-MAD or PET-OMat) where that lies near the starting structure, and from the starting structure too where the guess goes far. A few collinear magnetic orders are tried wherever a moment survives, and the relaxation keeps the starting symmetry unless such an order lowers it. All this is at 0 K, for perfectly ordered crystals, without zero-point energy, spin–orbit coupling or a Hubbard U. VASP gives the energies, forces and stresses, and our own optimiser moves the atoms and the cell, with the stress corrected for the finite cutoff."}, "structure": {"cell": {"a": 4.188}, "sites": [["La", "1a", 0, 0, 0], ["Pd", "3c", 0, 0.5, 0.5]], "relaxed_in": "optB86b-vdW", "starting_structure": "a measured one from the Crystallography Open Database", "before_relaxation": {"space_group": "Pm-3m", "cell": {"a": 4.228}, "sites": [["La", "1a", 0, 0, 0], ["Pd", "3c", 0, 0.5, 0.5]]}}, "values": {"volume_Å3_per_atom": 18.36, "density_g_per_cm3": 10.36, "formation_energy_eV_per_atom": -0.819, "band_gap_eV": 0.0, "magnetic_order": "none"}, "measured": ["Measured at an unlisted temperature: a = 4.228 Å (Croft and Levine, Journal of Applied Physics 53, 2122, 1982; COD 1523422). The relaxed volume is 2.8% smaller."], "notes_on_the_results": {"notes": ["Relaxed LaPd₃: space group Pm-3m, 4 atoms in the primitive cell, 18.36 Å³ per atom, 10.36 g/cm³", "Neighbours: La has 12 Pd at 2.96 Å [cuboctahedron]. Pd has 4 La at 2.96 Å and 8 Pd at 2.96 Å [cuboctahedron].", "Formation energy: −0.819 eV per atom, from double hcp La (space group P6_3/mmc) and fcc Pd (space group Fm-3m, ferromagnetic in optB86b-vdW, unlike the real metal).", "Magnetism: no moments. No lower state came from starting with parallel spins.", "Band gap (optB86b-vdW): none, so it is a metal. The density of states at the Fermi level, averaged over about 0.1 eV, is 0.24 per eV per atom."]}, "run_times": {"this_calculation": ["VASP, optB86b-vdW single point, 3 runs (4 atoms, light settings): from 18 s (500 k-points) to 37 s (500 k-points, spin-polarised) on 16 vCPUs, summing to 79 s.", "The learned potential PET-OMat, finite-difference Hessian to precondition DFT's relaxation, 2 runs (4 atoms): 8 to 9 s each on 4 vCPUs (AMD EPYC).", "VASP, optB86b-vdW relaxation, 2 runs (4 atoms, 3 steps): 74 s (256 k-points) and 1.8 min (1,458 k-points) on 16 vCPUs.", "VASP, optB86b-vdW single point with band energies (4 atoms, 686 k-points, bands at 78 k-points): 46 s on 16 vCPUs (Intel Xeon).", "Together these used 82 vCPU-minutes."]}}